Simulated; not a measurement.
{"formula": "Ba2AgTeO6", "space_group": "I4/m", "property": "lattice thermal conductivity", "of": {"temperature_K": 300}, "method": {"name": "the phonons' Boltzmann equation with three-phonon, four-phonon and isotope scattering but none by spins, and wave-like tunnelling between branches, on forces from r²SCAN", "program": "The DFT code, phono3py 4.13 and FourPhonon 1.3, with our own scripts for the force constants", "known_error": "In our test of r²SCAN near 300 K on 7 crystals with such strongly damped phonons, it was typically a factor of 1.4 from the measured value, and mostly too low. None of those was a metal or a magnet, or held hydrogen."}, "notes": ["The crystal is taken as perfectly ordered, and any mixing of its elements on one kind of site, as in a solid solution, would usually lower the conductivity, and greatly if their masses differ widely.", "The conductivity is a mean over directions, for the perfect lattice as it is at 0 K, whether or not that survives to this temperature.", "The force constants were fitted to the forces in 64 randomly displaced supercells, with Born charges found by perturbation theory with PBEsol+U, on the crystal as relaxed in that, with a U of 5 eV on Ag.", "The strongest bonds set the cubic forces' share, which says little of a loosely held atom.", "The carriers' medians are weighted by the heat that each mode carries, and that of the free path needn't be the product of the other two. These medians follow whichever modes still carry the heat, so more scattering can raise them.", "Branches are counted from the lowest at each wavevector.", "The phonons' mesh has 810 wavevectors, and a listed mode's share of the heat is that of all its equivalent wavevectors together. The modes nearest Γ also stand for the longer waves that the mesh misses, so their shares, and those of the lowest frequencies, depend on the mesh.", "Tunnelling between branches is in the conductivity, and is left out of the shares of the heat and of the medians.", "An element's sites are numbered in the order in which the structure lists them.", "The heat capacity and the diffusivity too are the vibrations' alone.", "Wavevectors q are in the reciprocal axes of the conventional cell.", "The values leave out spin–orbit coupling.", "The remaining notes are on the crystal's structure and ground state.", "r²SCAN can choose the wrong magnetic order, or give one to a crystal that really has none."], "caution": "Some of these results are doubtful; see the notes after them.", "structure": {"cell": {"a": 5.741, "c": 8.952}, "sites": [["Ag", "2a", 0, 0, 0], ["Ba", "4d", 0, 0.5, 0.25], ["Te", "2b", 0, 0, 0.5], ["O", "4e", 0, 0, 0.2858], ["O", "8h", 0.2197, 0.3081, 0]], "relaxed_in": "r²SCAN", "starting_structure": "a calculated one, made by putting other elements into a structure from the Materials Project or the Crystallography Open Database and relaxing it with the learned potential PET-OMat"}, "values": {"conductivity_W_per_m_K": 2.5, "conductivity_by_axis_W_per_m_K": {"a": 3.0, "b": 3.0, "c": 1.7}, "isotopically_pure_conductivity_W_per_m_K": 2.5, "conductivity_in_100_nm_grains_W_per_m_K": 2.0, "conductivity_by_axis_within_one_100_nm_grain_W_per_m_K": {"a": 2.3, "b": 2.3, "c": 1.3}, "frequency_below_which_heat_is_carried_in_100_nm_grains_cm-1": {"50%": 65, "90%": 177}, "percent_of_heat_by_the_lowest_three_branches_in_100_nm_grains": 60, "lattice_thermal_diffusivity_mm2_per_s": 1.1, "isochoric_heat_capacity_MJ_per_m3_K": 2.34, "heat_carriers": {"median_free_path_nm": 14, "median_speed_km_per_s": 2.2, "median_lifetime_ps": 6.0, "percent_of_heat_capacity_that_carries_half_the_heat": 0.99}, "frequency_below_which_heat_is_carried_cm-1": {"50%": 51, "90%": 165}, "percent_of_heat_by_frequency_cm-1": {"0 to 50": 49, "50 to 100": 25, "100 to 150": 13, "150 to 200": 6, "200 to 250": 0, "250 to 300": 0, "300 to 350": 0, "over 350": 5}, "percent_of_heat_by_branch": {"1": 17, "2": 25, "3": 27, "4": 2, "5": 2, "6": 2, "7 to 30": 24}, "modes_that_carry_the_most_heat": [{"branch": 3, "at": "q = (1/9, 0, 0)", "equivalent_wavevectors": 4, "frequency_cm-1": 35, "speed_km_per_s": 5.2, "lifetime_ps": 26, "percent_of_heat": 7.6}, {"branch": 3, "at": "q = (1/9, 0, 1/5)", "equivalent_wavevectors": 8, "frequency_cm-1": 45, "speed_km_per_s": 4.3, "lifetime_ps": 9.8, "percent_of_heat": 3.7}, {"branch": 3, "at": "q = (1/9, 1/9, 0)", "equivalent_wavevectors": 4, "frequency_cm-1": 46, "speed_km_per_s": 4.8, "lifetime_ps": 16, "percent_of_heat": 3.6}, {"branch": 3, "at": "q = (0, 0, 1/5)", "equivalent_wavevectors": 2, "frequency_cm-1": 31, "speed_km_per_s": 4.1, "lifetime_ps": 31, "percent_of_heat": 3.4}, {"branch": 2, "at": "q = (1/9, 0, 0)", "equivalent_wavevectors": 4, "frequency_cm-1": 17, "speed_km_per_s": 2.6, "lifetime_ps": 42, "percent_of_heat": 3.0}, {"branch": 2, "at": "q = (1/9, 0, 1/5)", "equivalent_wavevectors": 8, "frequency_cm-1": 24, "speed_km_per_s": 2.4, "lifetime_ps": 23, "percent_of_heat": 2.8}, {"branch": 1, "at": "q = (1/9, 0, 0)", "equivalent_wavevectors": 4, "frequency_cm-1": 14, "speed_km_per_s": 2.2, "lifetime_ps": 45, "percent_of_heat": 2.3}, {"branch": 1, "at": "q = (1/9, 0, 1/5)", "equivalent_wavevectors": 8, "frequency_cm-1": 22, "speed_km_per_s": 2.1, "lifetime_ps": 23, "percent_of_heat": 2.1}], "heat_capacity_weighted_anharmonic_linewidth_percent_of_frequency": 4.1, "cubic_forces_at_classical_thermal_displacements_percent_of_harmonic": 19, "four_phonon_percent_of_heat_carrying_phonons_scattering": 14, "tunnelling_percent_of_conductivity": 11}, "ground_state": {"method": "r²SCAN", "program": "dft", "energy_above_hull_meV_per_atom": 0, "magnetic_order": "antiferromagnetic"}, "notes_on_the_results": {"notes": ["The forces are those of the antiferromagnetic state that was calculated, at 0 K. Its spins then have less symmetry than the crystal, so the fit averages the force constants over their domains, and misses the harmonic forces by 2.3%. Heat that the spins carry is left out, and so is their scattering of phonons. That scattering would lower the lattice's part, above all where the spins are disordered. In our test at 300 K, MnF₂, MnO and MnTe, and NiO and Fe₂O₃ with a U, came out at 0.7 to 1.4 times their measured conductivities, but Cr₂O₃ at 3.4 times.", "The conductivity would be 16% higher without four-phonon scattering, and 1% lower in the relaxation-time approximation.", "Our own correction for the longest sound waves, which phono3py's mesh samples poorly, gives 12% of the conductivity.", "The grains' walls are taken to scatter every phonon. The conductivity in grains includes 0.27 W/(m K) of tunnelling, which was calculated again with the walls' scattering added to the modes' widths. The values by axis within one grain include tunnelling.", "Tunnelling isn't calculated again for the mean values without four-phonon scattering and with one isotope of each element, but is held at 0.27 W/(m K).", "By the fitted force constants, the lowest optical mode at Γ is 102 cm⁻¹, with 89% of its kinetic energy on O (52% on O2 and 36% on O1) and 11% on Ba; and the lowest mode of the waves that double the cell, at q = (1/2, 0, 1/2), is 59 cm⁻¹, with 62% of its kinetic energy on Ba, 25% on O (20% on O2) and 13% on Ag. A mode can be low because its atoms are heavy, so these shares needn't show which atom is held most loosely.", "At 300 K its phonons are strongly damped. Heat then also shifts their frequencies, which is left out, and can change the value by a third or more.", "A separate calculation of its harmonic spectrum, by frozen waves, found no imaginary mode at its own wavevectors.", "The remaining notes are on the crystal's structure and ground state.", "Without a U, the gap in r²SCAN of a compound with moments on an open d shell can be several times too narrow."]}, "run_times": {"this_property": ["Drawing of randomly displaced supercells: 2 s on 4 vCPUs (AMD EPYC).", "r²SCAN single point, 68 runs (spin-polarised): from 35 s (60 atoms, 16 k-points) to 5.2 min (100 atoms, 48 k-points) on 16 vCPUs (AMD EPYC), summing to 1.9 h.", "PBEsol+U single point, 4 runs (20 atoms, spin-polarised): from 14 s (24 k-points, light settings) to 24 s (32 k-points) on 4 vCPUs (AMD EPYC), summing to 74 s.", "PBEsol+U single point, 2 runs (20 atoms, spin-polarised): 21 s (144 k-points) and 28 s (192 k-points) on 16 vCPUs (AMD EPYC).", "PBEsol+U search for the lowest filling of the orbitals, 2 runs (20 atoms, 12 k-points, spin-polarised, light settings): 14 to 25 s each on 4 vCPUs (AMD EPYC).", "PBEsol+U relaxation (20 atoms, 75 k-points, spin-polarised, 6 steps): 24 s on 16 vCPUs (AMD EPYC).", "PBEsol+U single point with band energies, 2 runs (20 atoms, 144 k-points, spin-polarised): 26 s (bands at 60 k-points) and 54 s (bands at 275 k-points) on 16 vCPUs (AMD EPYC).", "PBEsol+U DFPT permittivity and Born charges with their ground state (20 atoms, 144 k-points, 600-point k-mesh for the field's response in a reduced basis, spin-polarised): 5.2 min on 32 vCPUs (AMD EPYC).", "phono3py and FourPhonon, phonon Boltzmann transport with three-phonon scattering and randomly sampled four-phonon processes, after a fit of force constants to given forces (10 atoms, 810 three-phonon q-points): 1.9 min on 16 vCPUs (AMD EPYC).", "Together these used 35 vCPU-hours."]}}